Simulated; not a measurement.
{"formula": "Y3IrI3", "space_group": "P2_1/m", "property": "Mössbauer parameters", "of": {"nucleus": "193Ir"}, "method": {"name": "r²SCAN+rVV10", "program": "dft", "known_error": "These runs use's own PAW data, which differ from the ground state's."}, "notes": ["Spin–orbit coupling is left out, which can move the gradients at and beside Ir and I. In our tests it moved some heavy elements' by next to nothing, and Bi's in Bi₂Se₃ by over half."], "values": {"sites": {"Ir": {"isomer_shift_mm_per_s": 2.52, "quadrupole_splitting_mm_per_s": -3.21, "Vzz_1e21_V_per_m2": -20.4, "asymmetry": 0.36, "Vzz_axis": "towards a neighbouring Y"}}}, "structure": {"cell": {"a": 8.707, "b": 4.235, "c": 12.113, "beta": 94.55}, "sites": [["Y", "2e", 0.1012, 0.25, 0.3213], ["Y", "2e", 0.1414, 0.25, 0.87], ["Y", "2e", 0.7434, 0.25, 0.8972], ["Ir", "2e", 0.0516, 0.25, 0.0948], ["I", "2e", 0.1464, 0.25, 0.6056], ["I", "2e", 0.5711, 0.25, 0.1358], ["I", "2e", 0.64, 0.25, 0.6315]], "relaxed_in": "r²SCAN+rVV10", "starting_structure": "a calculated one from the Materials Project"}, "ground_state": {"method": "r²SCAN+rVV10", "program": "dft", "energy_above_hull_meV_per_atom": 0, "magnetic_order": "none"}, "notes_on_the_results": {"notes": ["The parameters are for atoms at rest. Velocities are for the γ ray of 73 keV. The splitting has the sign of eQVzz, for the ground level's tabulated quadrupole moment Q of +751 mb (Stone, IAEA, INDC(NDS)-0833, 2021).", "By Löwdin's projections in the DFT code, Ir's d orbitals hold 8.00 electrons, and dxy + dx²−y² − (dxz + dyz)/2 − dz² is +0.11, with z along the axis of Vzz. These counts move charge from anions to cations, so they compare only between sites with like neighbours, and to about 0.03 electron. A positive imbalance makes Vzz more positive, but uneven p orbitals, which aren't counted, often outweigh it.", "The isomer shift is against Ir metal, from the density at the nucleus by a straight line that is fitted to the measured shifts of 7 sites. So few sites make the known error itself unsure, and five of them are complex ions, which we calculated in salts of our own choice.", "The remaining notes are on the crystal's structure and ground state.", "An estimate puts this formula's other structure higher. It rests on a stored DFT result in the DFT code's r²SCAN, shifted by a fit to the scale of the DFT code's r²SCAN+rVV10. Only the shift depends on a structure that a learned potential relaxed."]}, "run_times": {"this_property": ["r²SCAN+rVV10 single point with electric field gradients (14 atoms, 440 k-points): 59 s on 16 vCPUs (Intel Xeon).", "r²SCAN+rVV10 single point with electric field gradients on a coarser k-mesh as a check (14 atoms, 192 k-points): 3.0 min on 4 vCPUs (Intel Xeon).", "r²SCAN+rVV10 single point (14 atoms, 192 k-points): 46 s on 16 vCPUs (AMD EPYC).", "Together these used 40 vCPU-minutes."]}}